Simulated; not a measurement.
{"formula": "PaOCl", "space_group": "R-3m", "property": "effective masses", "method": {"name": "r²SCAN+rVV10 without spin–orbit coupling or phonons, as the bare bands' conductivity masses, averaged over each edge's carriers at 300 K", "program": "The DFT code and BoltzTraP2 26.3.1"}, "notes": ["A carrier's mass is the harmonic mean over directions.", "The distance to the next band is the least at one k-point, among the states within 0.1 eV of the edge.", "The masses are averaged over magnetic domains.", "The moments are held in their order, which a real crystal may have lost at 300 K. Another order, even of nearly the same energy, can halve or double a heavy mass.", "The magnetic cell is 4 times as large as the crystal's primitive cell. That folds the bands, so the next band can be the same one, brought from another wavevector.", "In reality an actinide's 5f bands are much changed by spin–orbit coupling and by correlation, which are left out, so the figures for any edge that is made of them are only a rough guide.", "The remaining notes are on the crystal's structure and ground state.", "Few compounds of Pa have been made, so a missing competing phase is likelier than usual.", "A partly filled 5f shell has several states in r²SCAN, and a calculation can end in one that is up to 0.1 eV per atom above the lowest, with another gap and another ranking of the magnetic orders.", "r²SCAN puts the filled 5f levels of protactinium too high and the empty ones too low, so the real gap may be much wider than r²SCAN's, as it was by 1.5 to 2 eV in our tests of three dioxides.", "The ground state's two gaps alone don't show whether spin–orbit coupling has inverted the bands.", "r²SCAN+rVV10 can choose the wrong magnetic order, or give one to a crystal that really has none."], "caution": "Some of these results are doubtful; see the notes after them.", "values": {"electron_mass_mₑ": 3.2, "electron_masses_by_direction_mₑ": {"in the ab plane": 2.2, "along c": 38}, "electron_density_of_states_mass_mₑ": 5.7, "effective_density_of_conduction_states_at_300_K_per_cm3": 3.4e+20, "distance_to_the_next_conduction_band_of_its_spin_eV": 0.05, "hole_mass_mₑ": 9.5, "hole_masses_by_direction_mₑ": {"in the ab plane": 11, "along c": 7.5}, "hole_density_of_states_mass_mₑ": 7.0, "effective_density_of_valence_states_at_300_K_per_cm3": 4.6e+20, "distance_to_the_next_valence_band_of_its_spin_eV": 0.03}, "structure": {"cell": {"a": 3.915, "c": 28.01}, "sites": [["Pa", "6c", 0, 0, 0.215], ["O", "6c", 0, 0, 0.1298], ["Cl", "6c", 0, 0, 0.3846]], "relaxed_in": "r²SCAN+rVV10", "starting_structure": "a calculated one from the Alexandria database"}, "ground_state": {"method": "r²SCAN+rVV10", "program": "dft", "energy_above_hull_meV_per_atom": 34, "magnetic_order": "antiferromagnetic"}, "notes_on_the_results": {"notes": ["HSE06 puts a band edge in another valley, so the masses may differ from these.", "The gap of these bands, 0.20 eV, is well under HSE06's, 1.16, so their edges may be other states than the real ones, or have other shapes.", "The remaining notes are on the crystal's structure and ground state.", "Learned potentials relaxed some other structures of this formula and put them higher, and DFT didn't calculate them, so one may still be lower.", "The ground state's moments on protactinium are the spins alone, without the orbital moments that spin–orbit coupling brings. The real moments on protactinium, and their order, may be quite different, or they may vanish.", "In its magnetic order, a distortion strains the crystal by up to 0.5% and shifts atoms by up to 0.06 Å, which is averaged out in the structure that is given."], "on_the_method": {"known_error": "We have no test on magnets or on bands as narrow as its electrons' and holes', whose masses depend strongly on the functional, and whose real carriers often hop as small polarons."}}, "run_times": {"this_property": ["r²SCAN+rVV10 single point with band energies, 5 runs (24 atoms, 200 k-points, spin-polarised): from 80 s (bands at 35 k-points) to 3.8 min (bands at 320 k-points) on 16 vCPUs, summing to 12 min.", "BoltzTraP2, band interpolation and Boltzmann transport (24 atoms, 22 bands, 509 irreducible k-points): 7 s on 4 vCPUs (Intel Xeon).", "Together these used 3.3 vCPU-hours."]}}